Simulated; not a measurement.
{"formula": "Mn3Pt5", "space_group": "Cmmm", "property": "magnetic ground state among collinear orders", "method": {"name": "r²SCAN", "program": "dft", "known_error": "On metals of V to Ni other than oxides and halides in our tests, it told rightly whether a magnet has a net moment or is an antiferromagnet in 82 of 96, made strong magnets' net moments 14% too large on average, and gave moments to 13 of 22 that have no magnetic order. Its competing phases and elements may have used one too. Put on one zero, their energies agreed within 0.13 meV per atom in nine of ten, but about one magnetic run in fifty ended in another state."}, "notes": ["The moments are spins alone, and a site's is that within a sphere whose radius is about 0.4 of its atom's shortest bond.", "A label such as Mn1 counts that element's sites, in the structure's order.", "The values with spin–orbit coupling rest on a further run, with no atom moved and the spins started along c. All the others leave it out.", "Moments that are too large can reverse the polarisation's sign, as they do in iron.", "In our tests r²SCAN made most magnetic metals' net moments too large, a few by over half. A weak moment can be several times too large, and even a large one may not be real.", "r²SCAN's large moments on Mn made several metals' volumes over 5% too large in our tests."], "caution": "Some of these results are doubtful; see the notes after them.", "structure": {"cell": {"a": 7.647, "b": 7.881, "c": 3.942}, "sites": [["Mn", "2a", 0, 0, 0], ["Mn", "4j", 0, 0.2608, 0.5], ["Pt", "2b", 0.5, 0, 0], ["Pt", "4e", 0.25, 0.25, 0], ["Pt", "4h", 0.2366, 0, 0.5]], "relaxed_in": "r²SCAN", "starting_structure": "a calculated one from the Open Quantum Materials Database"}, "values": {"magnetic_order": "ferrimagnetic", "kind_of_order_is_decided_in_this_method": true, "net_moment_μB_per_formula_unit": 4.33, "magnetisation_T": 0.42, "site_moments_μB": {"Mn1": -4.04, "Mn2": 4.04, "Pt1": 0.2, "Pt2": 0.03, "Pt3": 0.08}, "spin_polarisation_at_fermi_level_percent": -18, "with_spin_orbit": {"sizes_of_spin_moments_μB": {"Mn": 4.02, "Pt": {"from": 0.03, "to": 0.18}}, "net_spin_moment_μB_per_formula_unit": 4.23}, "without_it_on_the_same_k_points": {"sizes_of_spin_moments_μB": {"Mn": 4.03, "Pt": {"from": 0.03, "to": 0.19}}, "net_spin_moment_μB_per_formula_unit": 4.24}, "list_of_orders": [{"order": "the ground state's order (spins opposed in all of the Mn1–Mn2 pairs at 2.95 Å, none of the Mn2–Mn2 pairs at 3.67 Å and none at 3.76 Å)", "energy_meV_per_magnetic_atom": -108}, {"order": "spins opposed in all of the Mn1–Mn2 pairs at 2.95 Å, all of the Mn2–Mn2 pairs at 3.67 Å and half at 3.76 Å", "energy_meV_per_magnetic_atom": -78}, {"order": "spins opposed in half of the Mn1–Mn2 pairs at 2.95 Å, all of the Mn2–Mn2 pairs at 3.67 Å and none at 3.76 Å", "energy_meV_per_magnetic_atom": -76}, {"order": "parallel spins", "energy_meV_per_magnetic_atom": 0}]}, "ground_state": {"method": "r²SCAN", "program": "dft", "energy_above_hull_meV_per_atom": 0}, "notes_on_the_results": {"notes": ["By their coarse meshes of k-points, the list's energies can be several meV off.", "The polarisation is averaged over about 0.1 eV, and is negative since it favours the minority spin.", "Spins are opposed in all of the Mn1–Mn2 pairs at 2.85 Å and in none of the Mn2–Mn2 pairs at 3.77 Å.", "This is the lowest state found from 14 collinear starts. The list's distances and energies, per Mn, are from rougher runs with fewer k-points, on the structure relaxed from parallel spins. With the two compared states relaxed and with the full k-points, this state lies 132 meV per Mn below parallel spins. The list leaves out further states, from −64 up."]}}